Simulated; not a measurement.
{"formula": "Sr6ZnRu2O12", "space_group": "C2/m", "property": "Bader charges", "method": {"name": "r²SCAN, with Bader's analysis of the density", "program": "our DFT code", "known_error": "In our tests on over 100 crystals, our DFT code's and VASP's mean charges of an element differed by 0.01 e in the median, and by about 0.3 e at most, in perchlorates, where our DFT code's match a calculation with all the electrons."}, "notes": ["Sites are numbered by element in the order of the structure's list, and are given only where an element's atoms differ by 0.05 e or more.", "A Bader charge is not an oxidation state: in a salt it's usually smaller, and in an alloy it also counts how the atoms share the space.", "Our own script averages the atoms' charges, and gives any maximum of the density on a bond between two like atoms of a non-metal or metalloid to those atoms.", "The remaining notes are on the crystal's structure and ground state.", "r²SCAN can choose the wrong magnetic order, or give one to a crystal that really has none."], "caution": "The crystal's structure or ground state is in some doubt; see the notes after the results.", "values": {"mean_charges_e": {"Sr": 1.6, "Zn": 1.38, "Ru": 2.08, "O": -1.26}, "charges_of_unlike_sites_e": {"O1": -1.18, "O2": -1.45, "O3": -1.3, "O4": -1.28, "O5": -1.18}, "mean_basin_volumes_Å3": {"Sr": 16.5, "Zn": 8.0, "Ru": 9.4, "O": 13.7}}, "structure": {"cell": {"a": 16.658, "b": 5.558, "c": 6.867, "beta": 113.82}, "sites": [["Sr", "4i", 0.1126, 0, 0.7093], ["Sr", "4i", 0.2079, 0, 0.2901], ["Sr", "4i", 0.4516, 0, 0.7136], ["Zn", "2a", 0, 0, 0], ["Ru", "4i", 0.3331, 0, 0.0012], ["O", "4e", 0.25, 0.25, 0], ["O", "4i", 0.0559, 0, 0.3294], ["O", "4i", 0.2799, 0, 0.6825], ["O", "4i", 0.385, 0, 0.3173], ["O", "8j", 0.0872, 0.2609, 0]], "relaxed_in": "r²SCAN", "starting_structure": "a calculated one from the Materials Project"}, "ground_state": {"method": "r²SCAN", "program": "our DFT code", "energy_above_hull_meV_per_atom": 0, "magnetic_order": "antiferromagnetic"}, "notes_on_the_results": {"notes": ["The remaining notes are on the crystal's structure and ground state.", "Without a U, the gap in r²SCAN of a compound with moments on an open d shell can be several times too narrow.", "The ground state leaves out spin–orbit coupling, which is strong on Ru, and can change or remove the moments, and with them the order and any gap."]}, "run_times": {"this_property": ["Our DFT code, r²SCAN single point with Bader charges (21 atoms, 196 k-points, spin-polarised): 79 s on 16 vCPUs (AMD EPYC)."]}}